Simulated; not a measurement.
{"formula": "PbTe", "space_group": "P6_3/mmc", "property": "relaxed structure and formation energy", "method": {"name": "r²SCAN+rVV10", "program": "dft"}, "notes": ["A learned potential took the relaxation's first steps, and DFT finished it. No distortion of lower symmetry was looked for, except any that an order of spins or orbitals brings, so the crystal may be unstable against one.", "The hull is built from a list of measured and predicted phases of these elements, in the same method. Most of those were relaxed by a learned potential and then loosely by DFT, which in a few left the potential's cell as it was.", "Without spin–orbit coupling, which lowers free atoms of Tl, Pb, Bi and Po, the cohesive energy is too high.", "The formation energy is relative to fcc Pb and trigonal Te.", "Without spin–orbit coupling, the gap in r²SCAN+rVV10 of a compound of Pb, Bi or Po can be far wider than the real one, as it is in PbTe and Bi₂Te₃.", "With spin–orbit coupling a gap in r²SCAN+rVV10 is usually too narrow, so it needn't be nearer the real one than the gap without."], "caution": "Some of these results are doubtful; see the notes after them.", "values": {"formation_energy_eV_per_atom": -0.38, "energy_above_hull_meV_per_atom": 110, "cohesive_energy_eV_per_atom": 3.18, "band_gap_eV": 0.38, "gap_is_direct": false, "least_direct_gap_eV": 0.64, "density_g_per_cm3": 8.08, "volume_Å3_per_atom": 34.4, "magnetic_order": "none", "formation_energy_with_spin_orbit_eV_per_atom": -0.299, "band_gap_with_spin_orbit_eV": 0.0, "states_at_fermi_level_with_spin_orbit_per_eV_per_atom": null, "dimensions_of_bonding": 3, "is_polar": false, "nearest_neighbours_Å": {"Pb–Te": 3.26}, "neighbours": {"Pb": "6 Te at 3.26 Å [PbTe₆ trigonal prism]", "Te": "6 Pb at 3.26 Å"}, "lowest_mixture_of_other_formulas": [{"formula": "PbTe2", "space_group": "I4/mcm", "share_of_atoms": 0.75, "formation_energy_eV_per_atom": -0.276, "structure_is_by_analogy": true}, {"formula": "Pb", "share_of_atoms": 0.25}], "energy_above_that_mixture_meV_per_atom": -172}, "measured": ["Measured on PbTe (cubic, Fm-3m): band gap 0.31 eV (298 K).", "Measured on PbTe (rock salt, Fm-3m): band gap 0.31 eV (300 K).", "Measured on PbTe (Fm-3m): band gap 0.3 eV (298 K).", "Measured on PbTe (Fm-3m): cohesive energy 465 kJ/mol (heats of formation).", "Measured on PbTe (Fm-3m): density 8.16 g/cm³ (given as specific gravity).", "Measured on PbTe (rock salt, Fm-3m): density 8.2 g/cm³ (300 K).", "Measured on PbTe (altaite, Fm-3m): density 8.16 g/cm³ (293 K).", "Measured on PbTe (altaite, Fm-3m): formation enthalpy -70.8 kJ/mol (298.15 K).", "Measured on PbTe (cubic, Fm-3m): formation enthalpy -68.6 kJ/mol (298 K).", "Measured on PbTe (Fm-3m): formation enthalpy -69.1 kJ/mol.", "Measured on PbTe (rocksalt, Fm-3m): smallest direct gap 0.32 eV (300 K, direct).", "Measured on PbTe (rocksalt, Fm-3m): smallest direct gap 0.32 eV (300 K).", "Measured on TePb (Fm-3m): volume 33.73 Å³/atom (diffraction).", "Measured on TePb (Fm-3m): volume 33.90 Å³/atom (diffraction).", "Measured on TePb (Fm-3m): volume 33.61 Å³/atom (298 K, diffraction)."], "structure": {"cell": {"a": 4.421, "c": 8.128}, "sites": [["Pb", "2c", "1/3", "2/3", 0.25], ["Te", "2a", 0, 0, 0]], "relaxed_in": "r²SCAN+rVV10", "before_relaxation": {"source": "a calculated one from the Alexandria database", "space_group": "P6_3/mmc", "cell": {"a": 4.487, "c": 8.153}, "sites": [["Pb", "2c", "1/3", "2/3", 0.25], ["Te", "2a", 0, 0, 0]]}}, "notes_on_the_results": {"notes": ["The values with spin–orbit coupling rest on a further run, with no atom moved. All the others leave it out. In our tests on four compounds of Pb, formation energies lay 0.12 eV per atom below measured enthalpies on average without the coupling, and 0.03 below with it. The states vary steeply with energy near the Fermi level, so their average can be far from the density at that level itself.", "With a gap as narrow as this crystal's, r²SCAN+rVV10 can put the wrong valley lowest, as it does in Ge.", "Through its 6 Te, Pb shares edges with 12 Pb, and corners with 6 Pb (Pb–Te–Pb 180°).", "The crystal lies 110 meV per atom above another structure of this formula, a measured one (COD 9011358) in space group Fm-3m. That structure has a formation energy of −0.489 eV per atom and 34.2 Å³ per atom, and is listed with 2 atoms in its primitive cell. On its own mesh of k-points, that structure's gap is 1.0 eV in r²SCAN+rVV10.", "No moments survive from a start with parallel spins.", "The band gap is indirect, from Γ to M. The least direct gap lies at M.", "With spin–orbit coupling it has no gap, as the valence and conduction bands overlap by at least 0.23 eV."], "on_the_method": {"known_error": "On compounds with a large volume per atom in our tests, it missed measured formation enthalpies by 0.06 eV per atom and volumes by 1.7% on average. Its competing phases and elements may have used any of our builds. Put on one zero, their energies agreed within 0.13 meV per atom in nine of ten, but about one magnetic run in fifty ended in another state."}}, "run_times": {"relaxation_and_ground_state": ["The learned potential PET-MAD, first guess at the structure, which DFT may not use (4 atoms): 14 s on 4 vCPUs (AMD EPYC).", "r²SCAN+rVV10 single point, 3 runs (4 atoms): from 6 s (75 k-points, spin-polarised) to 7 s (405 k-points) on 4 vCPUs (AMD EPYC), summing to 19 s.", "r²SCAN+rVV10 relaxation (4 atoms, 196 k-points, 6 steps): 14 s on 4 vCPUs (AMD EPYC).", "r²SCAN+rVV10 single point with band energies, 5 runs (4 atoms, 196 k-points): from 6 s (bands at 46 k-points) to 8 s (bands at 12 k-points) on 4 vCPUs (AMD EPYC), summing to 34 s.", "r²SCAN+rVV10+SOC single point with band energies (4 atoms, 108 k-points, bands at 10 k-points): 10 s on 4 vCPUs (AMD EPYC).", "r²SCAN+rVV10+SOC single point with density of states (4 atoms, 1,183 k-points): 12 s on 16 vCPUs (AMD EPYC).", "Together these used 9.3 vCPU-minutes."]}}